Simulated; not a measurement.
{"formula": "Rb2SrP2O6", "space_group": "C2/m", "property": "spin–orbit splittings at the band edges", "method": {"name": "r²SCAN with spin–orbit coupling", "program": "dft", "known_error": "In our tests on 11 semiconductors with no atom heavier than tellurium, r²SCAN's split-off energies were typically 5% under the measured ones (in Carrier and Wei, arXiv:cond-mat/0403409), while its gaps are usually too narrow, and its spin splittings have had only one test against measurement (Sakano et al., arXiv:1205.3005)."}, "notes": ["The bands, and so the gap, were made self-consistent with spin–orbit coupling, with no atom moved.", "The crystal has an inversion, which with time reversal keeps every level twofold, so no band's spins are split.", "Coordinates of k are in the reciprocal axes of the conventional cell.", "The remaining notes are on the crystal's structure and ground state.", "The gap in r²SCAN is typically 20 to 30% too narrow, by our tests."], "values": {"r²SCAN_gap_without_the_coupling_eV": 5.36, "r²SCAN_gap_with_the_coupling_eV": 5.36, "valence_top_at": "zone-boundary point k = (0, 0, 0.5)", "conduction_bottom_at": "Γ", "valence_spin_splitting_meV": 0, "valence_spin_splitting_coefficient_α_eV_Å": 0, "conduction_spin_splitting_meV": 0, "conduction_spin_splitting_coefficient_α_eV_Å": 0}, "structure": {"cell": {"a": 10.479, "b": 5.996, "c": 6.954, "beta": 122.39}, "sites": [["Rb", "4i", 0.2191, 0, 0.6938], ["Sr", "2a", 0, 0, 0], ["P", "4i", 0.4517, 0, 0.3162], ["O", "4i", 0.2795, 0, 0.1999], ["O", "8j", 0.0097, 0.2875, 0.2643]], "relaxed_in": "r²SCAN", "starting_structure": "a calculated one from the Alexandria database"}, "ground_state": {"method": "r²SCAN", "program": "dft", "energy_above_hull_meV_per_atom": 3, "magnetic_order": "none"}, "notes_on_the_results": {"notes": ["Without the coupling, neither edge is a threefold level that lies clear of the other bands, so no split-off energy is given."]}, "run_times": {"this_property": ["r²SCAN+SOC single point with band energies (11 atoms, 60 k-points, with a search for the band edges over many further k-points): 11 s on 16 vCPUs (Intel Xeon)."]}}